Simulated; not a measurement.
{"formula": "YMn6Co6", "space_group": "Immm", "property": "relaxed structure and formation energy", "method": {"name": "r²SCAN", "program": "dft", "known_error": "On magnetic metals in our tests, it missed measured formation enthalpies by 0.08 eV per atom and volumes by 2% on average. Its competing phases and elements may have used any of our builds. Put on one zero, their energies agreed within 0.13 meV per atom in nine of ten, but about one magnetic run in fifty ended in another state."}, "notes": ["A learned potential took the relaxation's first steps, and DFT finished it. No distortion of lower symmetry was looked for, except any that an order of spins or orbitals brings, so the crystal may be unstable against one.", "The hull is built from a list of measured and predicted phases of these elements, in the same method. Most of those were relaxed by a learned potential and then loosely by DFT, which in a few left the potential's cell as it was.", "In our tests the cohesive energies of 22 transition metals missed by 0.4 eV per atom on average, and a compound carries its elements' errors in proportion.", "The states at the Fermi level are averaged over about 0.1 eV.", "A label such as Mn1 counts that element's sites, in the structure's order.", "The formation energy is relative to hcp Y (ferromagnetic in r²SCAN, unlike the real metal; the moments lower that metal by about 40 meV per Y atom), antiferromagnetic δ-Mn (lower in r²SCAN than its usual form) and ferromagnetic fcc Co (lower in r²SCAN than its usual form).", "Our list of phases has no other structure of this formula, so none was compared.", "r²SCAN puts the magnetic metals Cr, Fe and Co too low in energy beside many of their compounds, so one that has been made can seem unstable, most of all where that element is among its competing phases. In our tests, the formation energies of CoSb, Co₂P, Zr₂Co, HfCo₂, FeGe, FeSi and Cr₃Si lay about 0.1 to 0.2 eV per atom above measured ones, but those of Pt's alloys with Cr or Fe (CrPt₃, FePt, FePt₃ and Fe₃Pt) lay about as far below.", "r²SCAN can give a metal moments that are too large, or that the real one lacks, and can choose the wrong order.", "r²SCAN's large moments on Mn made several metals' volumes over 5% too large in our tests."], "values": {"formation_energy_eV_per_atom": -0.08, "energy_above_hull_meV_per_atom": 119, "cohesive_energy_eV_per_atom": 4.07, "band_gap_eV": 0.0, "states_at_fermi_level_per_eV_per_atom": 0.68, "unenhanced_sommerfeld_coefficient_mJ_per_K2_per_mol_of_atoms": 1.59, "density_g_per_cm3": 7.31, "volume_Å3_per_atom": 13.5, "magnetic_order": "ferrimagnetic", "kind_of_order_is_decided_in_this_method": true, "net_moment_μB_per_formula_unit": 14.47, "dimensions_of_bonding": 3, "is_polar": false, "nearest_neighbours_Å": {"Co–Co": 2.38, "Mn–Co": 2.5, "Mn–Mn": 2.55, "Y–Mn": 2.95}, "neighbours": {"Y": "8 Mn (2 at 2.95, 4 at 3.03 and 2 at 3.05 Å) and 12 Co (4 at 3.08 and 8 at 3.26 Å)", "Mn1": "6 Co (4 at 2.57 and 2 at 2.61 Å), 7 Mn (1 at 2.65, 2 at 2.70 and 4 at 3.00 Å) and 1 Y at 3.05 Å", "Mn2": "7 Mn (1 at 2.55, 2 at 2.61 and 4 at 3.00 Å), 6 Co (4 at 2.63 and 2 at 2.73 Å) and 1 Y at 2.95 Å", "Mn3": "6 Co (4 at 2.50 and 2 at 2.71 Å), 4 Mn (2 at 2.61 and 2 at 2.70 Å) and 2 Y at 3.03 Å [distorted icosahedron]", "Co1": "4 Co at 2.43 Å, 6 Mn (2 at 2.61, 2 at 2.71 and 2 at 2.73 Å) and 2 Y at 3.08 Å [distorted icosahedron]", "Co2": "4 Co (2 at 2.38 and 2 at 2.43 Å), 6 Mn (2 at 2.50, 2 at 2.57 and 2 at 2.63 Å) and 2 Y at 3.26 Å [icosahedron]"}, "lowest_mixture_of_other_formulas": [{"formula": "Mn2Co", "space_group": "I4/mmm", "share_of_atoms": 0.667, "formation_energy_eV_per_atom": -0.227, "structure_is_from": "our own calculations"}, {"formula": "Y3Co8", "space_group": "Im-3m", "share_of_atoms": 0.282, "formation_energy_eV_per_atom": -0.14, "structure_is_by_analogy": true}, {"formula": "MnCo2", "space_group": "Cmmm", "share_of_atoms": 0.051, "formation_energy_eV_per_atom": -0.151, "structure_is_from": "our own calculations"}], "energy_above_that_mixture_meV_per_atom": 119}, "structure": {"cell": {"a": 4.753, "b": 8.742, "c": 8.446}, "sites": [["Y", "2a", 0, 0, 0], ["Mn", "4g", 0, 0.3483, 0], ["Mn", "4i", 0, 0, 0.3493], ["Mn", "4j", 0.5, 0, 0.222], ["Co", "4h", 0, 0.2764, 0.5], ["Co", "8k", 0.25, 0.25, 0.25]], "relaxed_in": "r²SCAN", "before_relaxation": {"source": "a calculated one from the Materials Project", "space_group": "Immm", "cell": {"a": 4.669, "b": 8.22, "c": 8.295}, "sites": [["Y", "2a", 0, 0, 0], ["Mn", "4g", 0, 0.3669, 0], ["Mn", "4i", 0, 0, 0.3651], ["Mn", "4j", 0.5, 0, 0.2173], ["Co", "4h", 0, 0.2728, 0.5], ["Co", "8k", 0.25, 0.25, 0.25]]}}, "run_times": {"relaxation_and_ground_state": ["The learned potential PET-OMat, first guess at the structure, which DFT may not use (13 atoms): 7 s on 4 vCPUs (Intel Xeon).", "r²SCAN single point, 26 runs (13 atoms, spin-polarised): from 18 s to 52 s (both of those: 180 k-points, light settings) on 4 vCPUs, summing to 13 min.", "r²SCAN single point, 19 runs (spin-polarised): from 17 s (13 atoms, 180 k-points, light settings) to 76 s (26 atoms, 90 k-points, light settings) on 16 vCPUs, summing to 11 min.", "r²SCAN relaxation, 7 runs (13 atoms, spin-polarised): from 24 s (256 k-points, 8 steps) to 57 s (256 k-points, 6 steps) on 16 vCPUs, summing to 3.8 min.", "r²SCAN single point with band energies (13 atoms, 540 k-points, bands at 228 k-points, spin-polarised): 40 s on 16 vCPUs (AMD EPYC).", "Together these used 5.0 vCPU-hours."]}}